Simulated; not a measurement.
{"step": "Si3H8* → SiH3SiH2SiH2* + H*", "covered_by": "Cl*, 12 in the cell, or 8.9 a nm²", "face": "Mo₃Si(110)", "about": "Part of a network of reactions for the thermal atomic layer deposition of Mo3Si on itself. The slab was cut from the crystal at rev-vdW-DF2's lattice (a = 4.891 Å), and is 6.7 Å thick, with its lowest 44% of atoms held and Si outermost. In rev-vdW-DF2 it had the lowest surface energy of 15 endings of 5 low-index faces that aren't polar, each in its smallest cell, at chemical potentials midway between those of the film's equilibria with its two neighbouring solids. In rev-vdW-DF2's tests of this slab with Cl, CO and an adatom, a finer k-mesh than the energies' moved an energy of adsorption by up to 0.008 eV (0.5%), a wider cell (where the site was the same) by 0.005 eV (0.3%), and more held layers by 0.05 eV (3.1%), where the percentages are of those energies' mean size.", "method": "Plane-wave PAW DFT in our DFT code. rev-vdW-DF2 made the structures and vibrations, from starts that learned potentials proposed, and r²SCAN+rVV10, optB88-vdW and RPBE are single points on those structures. optB88-vdW is close kin to rev-vdW-DF2, so their agreement shows little. RPBE has no dispersion, so it binds large fragments too weakly, to the slab and to each other. A star marks what is adsorbed. Energies are electronic, with no zero-point energy unless they say so. PET-MAD ran with D3 dispersion. The slab is Mo48Si24, with its lowest 32 atoms held, in a cell of 1.35 nm² by 27.5 Å, with a dipole correction. Its k-mesh is 2×2 shifted for structures and 3×3 shifted for energies, which are extrapolated from a Gaussian smearing of 0.2 eV. Each energy had a search for lower electronic states. rev-vdW-DF2's also tested for a magnet, and the other methods have spin only where it found one. In a bond or a structure the slab's atoms are marked (s) and the layer's (l), and z is from the slab's highest atom under the layer alone. Atoms count as bonded within 1.22 times the sum of their covalent radii plus 0.1 Å, and hollows of different stacking aren't told apart. Wavenumbers are with the slab held still, so by the reduced mass the stretch of a bond to one of its atoms is too low, by up to about half where that atom is much the lighter. The layer is held still too, so the stretch of a heavy atom's bond to one of its light atoms can be several times too low. The layer's copies are spectators, and whatever the equation names is added to them. Every structure has that same count, which stay whole on the slab but are arranged anew, and its energy is taken against the layer alone, as its own search arranged it, which needn't be the lowest way. What is added can squeeze the spectators into the rest of a small cell, which can cost more than on a wide face at this coverage. Only a metal atom that is added, bare or in a complex, may bond to spectators, and not if one of its ligands is their like. Any other bond to one counts as another species, and so as another step. Whether such a layer would form, or last at a process's temperature, isn't tested here. Each reactant and product is at its lowest found, in a cell of its own with the whole layer. But Si3H8* was sought by landing the free molecule, so a lower form may lie behind a barrier. A path may pass through such a form, and the values still count from the given one.", "the_layer_alone_in_rev-vdW-DF2": {"copies_by_their_bonds": {"Cl to 1 Mo": 4, "Cl to 1 Si": 4, "Cl to 1 Mo and 1 Si": 4}}, "search": "The learned potential PET-MAD began 18 scans and 40 guesses with the bonds half made, tried tops in 64 further arrangements of the spectators, and refined the lowest. DFT tried 3 of its lowest paths, and a lower one may exist. Moves between sites, of the spectators too, are taken to be faster than the step.", "known_errors": ["Against 15 barriers of small molecules on Ru, Rh, Ir and NiAl, derived from measurements (three are those of functionals that match molecular beams, one of them RPBE), the mean absolute error was 0.41 eV (46% of the mean size) in rev-vdW-DF2, 0.50 (55%) in r²SCAN+rVV10, 0.35 (39%) in optB88-vdW and 0.16 (18%) in RPBE. On average rev-vdW-DF2 put the 7 from the gas 0.56 eV (77%) too low, the 5 splittings on the surface 0.29 eV (31%) too low and the 3 recombinations 0.28 eV (22%) too high. In rev-vdW-DF2, 29 differences between them of over 0.2 eV (0.87 on average) were 58% off, and 86% had the right sign. So rev-vdW-DF2 missed our pass mark (0.2 eV and 25%, with differences under 50% off and 85% right in sign). RPBE met it. Trends between faces are barely tested. No measured case had a halogen, a precursor or a large ligand, or was on Mo or a silicide.", "That check is of clean faces. Among spectators only two values were checked, water's binding among O on Ru and CO's barrier to burning among O on Rh (with 0.44 of a layer, against the measured 0.5), and the mean absolute error was 0.18 eV (20% of the mean size) in rev-vdW-DF2, 0.33 (37%) in r²SCAN+rVV10, 0.18 (21%) in optB88-vdW and 0.27 (30%) in RPBE. These are too few for a pass.", "A lower arrangement may exist. A fragment that is no step's reactant has seldom had such a start.", "Of 161 random states and tops on covered faces, a search twice as long from another seed found one lower by over 0.1 eV for 29 (18%), by 1.12 eV at most, and only a higher one for 25. It found one for 1 of the 2 that had none.", "In 14 random cases with no spin in the narrower cells, VASP's r²SCAN+rVV10 gave the saddles' heights over their two ends within 0.008 eV of this program's on average (1.0% of their mean size), and 0.04 eV at worst."], "outcome": "The top is a saddle that was converged on DFT's forces, with a negative curvature along its mode. DFT relaxations from its two sides gave the structures before and after it. Those could stop at 0.05 eV/Å, so either may be a shelf and no true minimum.", "top_above_the_reactants_eV": {"covered": {"r²SCAN+rVV10": 1.66, "optB88-vdW": 1.73, "RPBE": 2.59}, "clean": {"rev-vdW-DF2": 0.17, "r²SCAN+rVV10": 0.2, "optB88-vdW": 0.17, "RPBE": 0.17}}, "top_above_the_free_molecule_eV": {"covered": {"r²SCAN+rVV10": 1.2, "optB88-vdW": 1.24, "RPBE": 2.77, "signs": "agree"}, "clean": {"rev-vdW-DF2": -1.99, "r²SCAN+rVV10": -2.06, "optB88-vdW": -1.79, "RPBE": -0.78}}, "top_above_the_products_eV": {"covered": {"r²SCAN+rVV10": 1.39, "optB88-vdW": 1.2, "RPBE": 1.35}, "clean": {"rev-vdW-DF2": 0.23, "r²SCAN+rVV10": 0.34, "optB88-vdW": 0.12, "RPBE": 0.22}}, "reaction_energy_eV": {"covered": {"rev-vdW-DF2": 0.22, "r²SCAN+rVV10": 0.26, "optB88-vdW": 0.53, "RPBE": 1.24, "range": "1.02 eV, 181% of their mean size (0.31 eV without RPBE)", "signs": "agree"}, "clean": {"rev-vdW-DF2": -0.06, "r²SCAN+rVV10": -0.14, "optB88-vdW": 0.04, "RPBE": -0.05}}, "rise_of_the_top_from_the_clean_face_eV": {"r²SCAN+rVV10": 3.26, "optB88-vdW": 3.02, "RPBE": 3.55, "signs": "agree"}, "rates": {"about": "By transition-state theory, at kT/h over the highest in free energy of the top and the two sides, with no tunnelling, diffusion or count of equivalent paths. Where two fragments meet, a constant is per site, and is to be multiplied by both coverages. The adsorbate's atoms vibrate harmonically on a rigid slab, with imaginary modes and those under 50 cm⁻¹ raised to that, which understates the entropy of what is loosely bound. They leave out the layer's own vibrations and the entropy of its arrangements.", "°C": [200, 300, 400], "forward": {"rev-vdW-DF2_zero_point_change_to_the_top_eV": -0.01, "rev-vdW-DF2_prefactor_over_the_top_at_300_°C_per_s": "7.0e+10", "log10_rate_constant_per_s": {"rev-vdW-DF2": [-5.4, -2.6, -0.6], "r²SCAN+rVV10": [-6.6, -3.6, -1.5], "optB88-vdW": [-7.4, -4.2, -2.0], "RPBE": [-16.6, -11.8, -8.5], "range": [11.2, 9.2, 7.9], "range_without_RPBE": [2.0, 1.6, 1.4]}}, "backward": {"rev-vdW-DF2_zero_point_change_to_the_top_eV": 0.01, "rev-vdW-DF2_prefactor_over_the_top_at_300_°C_per_s": "7.5e+12", "log10_rate_constant_per_s": {"rev-vdW-DF2": [-1.3, 1.2, 3.0], "r²SCAN+rVV10": [-2.2, 0.5, 2.4], "optB88-vdW": [-0.1, 2.2, 3.8], "RPBE": [-1.7, 0.9, 2.7], "range": [2.1, 1.7, 1.4], "range_without_RPBE": [2.1, 1.7, 1.4]}}, "from_the_gas": {"about": "Of an ideal gas that is trapped at every collision, and then either leaves or takes this step, on 15 sites a nm². It assumes a free way to where the path begins, which may be a ready hole in the layer, so the real chance may be orders of magnitude lower.", "collisions_per_site_and_s_at_10_Pa": [8400.0, 7600.0, 7000.0], "log10_chance_per_collision_if_the_way_in_is_free": {"rev-vdW-DF2": [-18.3, -16.0, -14.3], "r²SCAN+rVV10": [-18.7, -16.3, -14.6], "optB88-vdW": [-19.1, -16.7, -14.9], "RPBE": [-35.4, -30.1, -26.4], "range": [17.1, 14.1, 12.1], "range_without_RPBE": [0.8, 0.7, 0.6]}}}, "in_rev-vdW-DF2": {"apart": {"Si3H8*": "it lies clear of the slab", "H*": "H to 2 Mo", "SiH3SiH2SiH2*": "Si to 2 Mo and 1 Si; H to 1 Mo (×2)"}, "along_the_path": {"before": {"eV_against_the_top_on_the_structures_mesh": -0.83, "parting_Si1–H3_Å": 1.49, "bonded": "it lies clear of the slab"}, "top": {"eV_against_the_top_on_the_structures_mesh": 0.0, "parting_Si1–H3_Å": 1.86, "bonded": "Si to 1 Mo; H to 1 Mo"}, "after": {"eV_against_the_top_on_the_structures_mesh": -0.11, "parting_Si1–H3_Å": 2.67, "bonded": "Si to 1 Mo and 1 Si; H to 2 Mo and 1 Si"}}, "at_the_top": {"bonds_to_the_slab_Å": {"Si1–Mo(s)": [2.76], "H3–Mo(s)": [1.77]}, "own_bonds_Å": {"Si1–H2": 1.5, "Si1–H3": 1.86, "Si1–H4": 1.49, "Si1–Si5": 2.36, "Si5–H6": 1.5, "Si5–H7": 1.49, "Si5–Si8": 2.36, "Si8–H9": 1.49, "Si8–H10": 1.49, "Si8–H11": 1.49}, "bader_charge_e": -0.1, "bader_charges_e": {"Si1": 1.39, "Si5": 1.3, "Si8": 1.99}, "work_function_eV": {"the_layer_alone": 5.84, "with_it": 5.49}, "wavenumbers_cm-1": "43 47 77 91 92 112 138 197 313 382 417 442 466 514 516 586 632 665 719 793 851 894 912 919 922 1652 2101 2114 2148 2157 2158 2170 2195", "to_the_nearest_spectators_Å": ["H2–Cl(l) 2.58", "H4–Cl(l) 2.63", "H7–Cl(l) 2.63"], "structure_Å": "Si1 0.00 0.00 2.20; H2 -0.81 1.06 2.90; H3 -0.75 0.95 0.79; H4 1.39 0.55 2.17; Si5 -0.11 -1.67 3.87; H6 0.95 -1.14 4.80; H7 0.31 -3.04 3.47; Si8 -2.16 -1.67 5.04; H9 -2.59 -3.07 5.31; H10 -3.24 -0.97 4.28; H11 -1.97 -0.96 6.34; Mo(s) -1.03 -0.41 -0.32; Cl(l) -2.57 2.66 1.92; Cl(l) 3.55 1.97 1.66; Cl(l) 0.22 -4.77 1.50"}}, "notes": ["Si3H8* is bound differently on the clean face (Si to 1 Mo; H to 1 Mo (×3); Si to 2 Mo and 2 Si), so the two faces' values are of unlike states.", "In RPBE the reactant lies above the free molecule at this structure, so barriers and rates from that state mean little there."], "doubts": ["Some of these results are doubtful; see the notes after them."], "notes_on_the_results": {"doubts": ["On PET-MAD 9 of 48 starts of Si3H8* on the clean face broke up, so it may split as it lands. Its state is only the lowest that stayed whole.", "SiH3SiH2SiH2*, with the layer, moves an atom of the slab by about 1.03 Å, so it doesn't simply lie on the face as that was cut.", "In rev-vdW-DF2 1 of 3 starts of SiH3SiH2SiH2* didn't stay as they were. The lowest of those became SiH3SiH2SiH* + H*, 0.10 eV below the given state, which may be short-lived.", "On a rigid slab the saddle has no imaginary mode, so its lowest one is left out of the rates.", "In rev-vdW-DF2 the minimum just after the top is shallow, and lies about 1.20 eV above the products' own states. The way on from there wasn't followed, so the barrier may be too low."]}, "run_times": ["a search for a fragment's layers with the learned potential PET-MAD (92 atoms): 3,029 s on 16 vCPUs (AMD EPYC).", "anneals by molecular dynamics, and relaxations with a learned potential, and not DFT (84 atoms): 100 s on one shared H100.", "relaxations with a learned potential, and not DFT (84 atoms): 2 s on one shared H100.", "rev-vdW-DF2 relaxation of a slab in our DFT code, 5 runs (84 atoms): 75 to 187 s each on 16 vCPUs (AMD EPYC, Intel Xeon).", "rev-vdW-DF2 single point on a slab in our DFT code, with a search for lower electronic states, 4 runs (84 to 95 atoms): 27 to 433 s each on 16 vCPUs (AMD EPYC, Intel Xeon).", "a search for a fragment's poses with the learned potential PET-MAD (83 atoms): 602 s on 16 vCPUs (AMD EPYC).", "a search for a step's saddles with the learned potential PET-MAD, 2 runs (83 to 95 atoms): 539 to 1,435 s each on 16 vCPUs (AMD EPYC, Intel Xeon).", "a search for a fragment's poses among spectators with the learned potential PET-MAD (95 atoms): 1,386 s on 16 vCPUs (Intel Xeon).", "rev-vdW-DF2 search for a saddle and its ends in our DFT code, with the learned potential PET-MAD choosing the steps (95 atoms): 1,196 s on 16 vCPUs (AMD EPYC).", "r²SCAN+rVV10 single point on a slab in our DFT code, with a search for lower electronic states, 2 runs (84 to 95 atoms): 223 to 303 s each on 16 vCPUs (AMD EPYC, Intel Xeon).", "optB88-vdW single point on a slab in our DFT code, with a search for lower electronic states, 2 runs (84 to 95 atoms): 58 to 59 s each on 16 vCPUs (AMD EPYC).", "RPBE single point on a slab in our DFT code, with a search for lower electronic states, 2 runs (84 to 95 atoms): 50 to 65 s each on 16 vCPUs (AMD EPYC).", "rev-vdW-DF2 force constants of an adsorbate by finite differences in our DFT code, 2 runs (95 atoms): 478 to 579 s each on 16 vCPUs (AMD EPYC)."]}